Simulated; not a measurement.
{"formula": "Ni3Rh3Pt", "space_group": "R-3", "property": "electric field gradients and quadrupole couplings", "method": {"name": "r²SCAN", "program": "our DFT code", "known_error": "These runs use our DFT code's usual PAW data, as the ground state did."}, "notes": ["The gradients are for atoms at rest. Vzz is the tensor's principal value of largest size. A coupling is the size of eQVzz/h, for the isotope's tabulated quadrupole moment Q (Stone, IAEA, INDC(NDS)-0833, 2021).", "Spin–orbit coupling is left out, which can move the gradients at and beside Pt. In our tests it moved some heavy elements' by next to nothing, and Bi's in Bi₂Se₃ by over half.", "We haven't compared a gradient at Pt with measurement, so the known error doesn't cover it.", "The gradients are those of the magnetic state, whose order, uneven filling of the orbitals or slight distortion can give a site a gradient or an asymmetry that the structure's symmetry forbids. Where it makes a site's atoms differ, the largest is given. An NQR line leaves out the hyperfine field of that order, which would split it.", "The remaining notes are on the crystal's structure and ground state.", "The magnetic orders were compared without spin–orbit coupling, which is strong on Rh, and can change which is lowest.", "r²SCAN can give a metal moments that are too large, or that the real one lacks, and can choose the wrong order."], "caution": "Some of these results are doubtful; see the notes after them.", "values": {"sites": {"Ni": {"Vzz_1e21_V_per_m2": 1.33, "asymmetry": 0.22, "isotope": "61Ni", "quadrupole_coupling_size_MHz": 5.19, "highest_NQR_line_MHz": 2.62}, "Rh": {"Vzz_1e21_V_per_m2": 1.34, "asymmetry": 0.55}, "Pt": {"Vzz_1e21_V_per_m2": -3.08, "asymmetry": 0.0, "Vzz_axis": "along c"}}}, "structure": {"cell": {"a": 6.951, "c": 12.884}, "sites": [["Ni", "18f", 0.0443, 0.2324, 0.4196], ["Rh", "18f", 0.0421, 0.2401, 0.9168], ["Pt", "6c", 0, 0, 0.2562]], "relaxed_in": "r²SCAN", "starting_structure": "a calculated one from the Alexandria database"}, "ground_state": {"method": "r²SCAN", "program": "our DFT code", "energy_above_hull_meV_per_atom": 51, "magnetic_order": "ferromagnetic"}, "notes_on_the_results": {"notes": ["By Löwdin's projections in our DFT code, Pt's d orbitals hold 8.95 electrons, and dxy + dx²−y² − (dxz + dyz)/2 − dz² is −0.03, with z along the axis of Vzz. These counts move charge from anions to cations, so they compare only between sites with like neighbours, and to about 0.03 electron. A positive imbalance makes Vzz more positive, but uneven p orbitals, which aren't counted, often outweigh it.", "The gradient at Pt is what is left of large parts that cancel.", "The gradient at Ni is less sure than the known error says. In our repeats of gradients over 0.3 × 10²¹ V/m² that passed our other checks, our DFT code's and VASP's sizes differed by over a quarter at 17 of 48 sites of Ni, against 4% of the sites of most other elements.", "At Ni and Rh, a coarser mesh of k-points may change the gradient by up to a quarter, or by 0.04 × 10²¹ V/m² where it is small."]}, "run_times": {"this_property": ["Our DFT code, r²SCAN single point with electric field gradients (14 atoms, 11×11×11 k-mesh, spin-polarised): 3.7 min on 16 vCPUs (Intel Xeon).", "Our DFT code, r²SCAN single point with electric field gradients on a coarser k-mesh as a check (14 atoms, 576 k-points, spin-polarised): 2.5 min on 16 vCPUs (Intel Xeon).", "Our DFT code, r²SCAN single point (14 atoms, 576 k-points, spin-polarised): 92 s on 16 vCPUs (Intel Xeon).", "Together these used 2.1 vCPU-hours."]}}